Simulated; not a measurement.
{"reaction": "Ti(NMe2)3(OSiH3) → Ti(NMe2)3 + OSiH3", "what": "Loss of OSiH3 from tris(dimethylamido)(siloxo)titanium as a radical, in the gas", "ligands": {"NMe2": "dimethylamido", "OSiH3": "siloxo"}, "about": "Each species is calculated as one uncharged molecule in vacuum, in its lowest form found, whatever its form in a real solid, liquid or vapour. Molecules are chosen to fill series, and some have never been made.", "series": ["Loss of OSiH3 from M(NMe2)3(OSiH3) as a radical, in the gas", "Loss of X from Ti(NMe2)3X as a radical, in the gas"], "method": {"program": "The DFT code, in Gaussian basis sets, with all electrons and scalar relativity (X2C).", "structures": "Shapes, conformers and spins were searched with the learned potential OrbMol-v2. The lowest few of each spin were then relaxed in PBE0-D3(BJ), which also gave the harmonic vibrations. That used x2c-TZVPPall on C and H, and the energies' basis on other atoms.", "energies": "Single points on those structures, each with a search for lower electronic states, in x2c-TZVPPall (quadruple zeta from K on) with added diffuse functions, and with no counterpoise correction. Open shells are unrestricted, and so is a singlet where that lowers it. Each species has the spin that is lowest in ωB97M-V, which is the main method. ωB97M(2) is a double hybrid. Its second-order term can fail badly for a partly filled d shell, above all in the first row.", "CCSD(T)": "On restricted Hartree–Fock orbitals, in x2c-TZVPPall, plus MP2's change on going to x2c-QZVPPall with added diffuse functions. Hf to Hg instead have cc-pwCVTZ-PP and cc-pwCVQZ-PP, with core potentials. The valence is correlated, with any shells just under it, and the rest is frozen. It isn't extrapolated to a complete basis.", "thermal_terms": "An ideal gas at 1 bar, of rigid rotors with PBE0-D3(BJ)'s unscaled harmonic vibrations. The entropy of modes under about 100 cm⁻¹ is damped by Grimme's formula. Only one conformer counts, so entropies and free energies of floppy molecules are rough. All the methods share these terms, and the spin–orbit shift.", "charges_and_bond_orders": "Intrinsic charges and spin populations come from the DFT code's own form of intrinsic atomic orbitals, and bond orders are Wiberg–Mayer indices in similar orbitals.", "spin_orbit_coupling": "Only degenerate radicals' first-order lowering is counted, from their PBE0 orbitals, or for a free atom from the DFT code's built-in PBE atom."}, "check_against_measurements": "This reaction counts as unchecked, as the check had too few cases like it. On 30 measured transition metals' bond enthalpies (nearly all to F, Cl or methyl, and none of them to Zr or Hf), ωB97M-V is off by a mean of 18 kJ/mol (4.8%), and passes the marks that were set beforehand.", "check_of_the_search": "Of 139 random reactions that were searched again, with 2.5 times the effort and other random starts, 0 of 263 species and 2 of 32 saddles came out over 4 kJ/mol lower. The largest fall in a barrier was 41 kJ/mol (13%). The reaction enthalpies moved by a mean of 0.1 kJ/mol (0.04%). That leaves out 1 whose repeat hadn't ended.", "doubts": ["Some of these results are doubtful; see the notes after them."], "products_less_reactants": {"enthalpy_at_298_K_kJ_per_mol": {"ωB97M-V": 505.6, "PBE0-D3(BJ)": 502.5, "r²SCAN-D4": 518.4, "ωB97M(2)": 532.6, "CCSD(T)": 542.0}, "agreement": "The 5 values agree on its sign. They span 40 kJ/mol, or 8% of ωB97M-V's.", "its_parts_kJ_per_mol": {"ωB97M-V electronic energy": 516.8, "spin–orbit shift": -0.7, "PBE0-D3(BJ) zero-point energy": -11.0, "heating to 298 K": 0.5}, "PBE0-D3(BJ)_entropy_at_298_K_J_per_mol_K": 162, "ωB97M-V_Gibbs_energy_at_1_bar_kJ_per_mol": {"298 K": 457, "500 K": 421, "700 K": 386}, "D3(BJ)_dispersion's_part_of_PBE0's_value_kJ_per_mol": 16.6}, "the_broken_bond_in_PBE0-D3(BJ)": {"ligand": "OSiH3", "distances_Å": {"Ti–O": 1.843}, "bond_order": 0.78, "relaxed_force_constant_N_per_m": 318, "ligand's_intrinsic_charge_e": -0.51, "ligand's_Bader_charge_e": -0.69, "electronic_energy_to_part_the_unrelaxed_fragments_kJ_per_mol": 555, "their_relaxation_afterwards_kJ_per_mol": {"the rest": -34, "the ligand": -7}}, "ceilings_on_the_rate": {"method": "A rough ceiling, as no path was searched: the equilibrium constant, times the rate at which the two products would rejoin if every collision of hard spheres 5 Å across did so, and at most kT/h. A barrier to rejoining, a change of spin or the need to line up makes the real rate lower, perhaps by powers of ten. It's the forward rate alone, in the high-pressure limit, so a small molecule at a reactor's pressure can be far slower, and a surface far faster. The rates aren't checked against measurements, and an error of 10 kJ/mol changes one 8-fold at 300 °C. The methods share their entropies, whose error can be tenfold too, and isn't in the spread.", "200 °C": {"log10_of_the_rate_per_s": {"ωB97M-V": -37.3, "PBE0-D3(BJ)": -36.9, "r²SCAN-D4": -38.7, "ωB97M(2)": -40.2, "CCSD(T)": -41.3}, "spread_across_methods_in_powers_of_ten": 4.4, "in_ωB97M-V": {"set_by": "the products' parting", "ΔH_kJ_per_mol": 504, "log10_of_the_prefactor_of_exp(−ΔH/RT)_per_s": 18.4}}, "300 °C": {"log10_of_the_rate_per_s": {"ωB97M-V": -27.5, "PBE0-D3(BJ)": -27.2, "r²SCAN-D4": -28.6, "ωB97M(2)": -29.9, "CCSD(T)": -30.8}, "spread_across_methods_in_powers_of_ten": 3.6, "in_ωB97M-V": {"set_by": "the products' parting", "ΔH_kJ_per_mol": 503, "log10_of_the_prefactor_of_exp(−ΔH/RT)_per_s": 18.4}}, "400 °C": {"log10_of_the_rate_per_s": {"ωB97M-V": -20.6, "PBE0-D3(BJ)": -20.3, "r²SCAN-D4": -21.6, "ωB97M(2)": -22.7, "CCSD(T)": -23.4}, "spread_across_methods_in_powers_of_ten": 3.1, "in_ωB97M-V": {"set_by": "the products' parting", "ΔH_kJ_per_mol": 502, "log10_of_the_prefactor_of_exp(−ΔH/RT)_per_s": 18.4}}}, "species": [{"species": "Ti(NMe2)3(OSiH3)", "name": "tris(dimethylamido)(siloxo)titanium", "formula": "C6H21N3OSiTi", "spin": "singlet", "starts_relaxed": {"by the learned potential": 32, "by DFT, until clearly higher": 2}, "in_PBE0-D3(BJ)": {"bonds_to_the_centre": [{"ligand": "NMe2", "count": 3, "distances_Å": {"Ti–N": 1.884}, "bond_order": 1.01, "relaxed_force_constant_N_per_m": 323, "ligand's_intrinsic_charge_e": -0.29}, {"ligand": "OSiH3", "count": 1, "distances_Å": {"Ti–O": 1.843}, "bond_order": 0.78, "relaxed_force_constant_N_per_m": 318, "ligand's_intrinsic_charge_e": -0.51}], "angles_degrees": {"N–Ti–N": [107], "N–Ti–O": [112]}, "centre's_charge_e": {"intrinsic": 1.36, "Bader": 2.16}, "dipole_moment_D": 1.88, "highest_filled_level_eV": -6.18, "orbital_gap_eV": 5.66, "zero_point_energy_kJ_per_mol": 719.3, "entropy_at_298_K_J_per_mol_K": 607, "strongest_harmonic_infrared_bands_[cm⁻¹,km/mol]": [[969, 736], [991, 426], [1055, 480], [2188, 296], [2975, 635]], "atoms_Å": "Ti 0.000 0.000 0.000; C 1.558 -2.285 -1.233; N 0.682 -1.151 -1.327; C 0.333 -0.813 -2.686; H 2.496 -2.119 -1.782; H 1.803 -2.489 -0.190; H 1.092 -3.187 -1.656; H -0.321 0.063 -2.716; H -0.199 -1.637 -3.182; H 1.222 -0.581 -3.289; C 2.212 -0.009 1.758; N 0.848 -0.458 1.619; C 0.351 -1.129 2.789; H 2.898 -0.851 1.927; H 2.327 0.689 2.600; H 2.547 0.510 0.855; H 0.396 -0.481 3.676; H -0.684 -1.434 2.639; H 0.942 -2.028 3.015; C -2.591 0.514 1.005; N -1.829 -0.409 0.199; C -2.630 -1.457 -0.370; H -1.949 1.304 1.406; H -3.062 0.008 1.859; H -3.387 1.000 0.425; H -2.013 -2.116 -0.981; H -3.434 -1.053 -1.002; H -3.108 -2.065 0.411; Si 0.468 3.335 -0.797; O 0.263 1.772 -0.432; H 1.826 3.797 -0.394; H -0.537 4.179 -0.092; H 0.318 3.559 -2.261"}}, {"species": "Ti(NMe2)3", "name": "tris(dimethylamido)titanium", "formula": "C6H18N3Ti", "spin": "doublet", "⟨S²⟩_in_ωB97M-V": 0.754, "starts_relaxed": {"by the learned potential": 32, "by DFT, until clearly higher": 1}, "in_PBE0-D3(BJ)": {"bonds_to_the_centre": [{"ligand": "NMe2", "count": 3, "distances_Å": {"Ti–N": 1.912}, "bond_order": 0.94, "relaxed_force_constant_N_per_m": 294, "ligand's_intrinsic_charge_e": -0.37}], "angles_degrees": {"N–Ti–N": [120]}, "centre's_charge_e": {"intrinsic": 1.12, "Bader": 1.73}, "centre's_intrinsic_spin_population": 1.11, "dipole_moment_D": 0.0, "highest_filled_level_eV": -4.65, "orbital_gap_eV": 4.0, "zero_point_energy_kJ_per_mol": 640.9, "entropy_at_298_K_J_per_mol_K": 517, "strongest_harmonic_infrared_bands_[cm⁻¹,km/mol]": [[599, 210], [991, 456], [1292, 172], [2966, 762], [3002, 274]], "atoms_Å": "Ti 0.000 0.000 0.000; C 2.470 1.646 0.042; N 1.031 1.610 0.056; C 0.455 2.928 0.118; H 2.889 0.636 0.031; H 2.859 2.181 -0.837; H 2.869 2.151 0.934; H 0.750 3.463 1.033; H -0.637 2.882 0.096; H 0.770 3.545 -0.736; C -2.789 -0.985 0.243; N -1.807 -0.005 0.630; C -2.342 0.972 1.542; H -2.372 -1.697 -0.473; H -3.659 -0.514 -0.237; H -3.162 -1.555 1.107; H -2.731 0.500 2.455; H -1.574 1.685 1.849; H -3.170 1.542 1.092; C 1.922 -1.640 -1.560; N 0.781 -1.607 -0.683; C 0.298 -2.927 -0.370; H 1.687 -2.147 -2.507; H 2.773 -2.170 -1.108; H 2.254 -0.629 -1.811; H -0.545 -2.882 0.324; H -0.036 -3.466 -1.269; H 1.077 -3.539 0.106"}}, {"species": "OSiH3", "name": "siloxyl radical", "formula": "H3OSi", "smiles": "[O][SiH3]", "spin": "doublet", "⟨S²⟩_in_ωB97M-V": 0.754}], "notes_on_the_results": {"doubts": ["ωB97M-V's reaction energy is 36 kJ/mol below CCSD(T)'s 553 (both electronic), so the main value is unsure."]}, "run_times": ["search over shapes, conformers and spins, with the learned potential OrbMol-v2, 3 runs (5 to 33 atoms): 13 to 570 s each on 4 vCPUs (AMD EPYC).", "PBE0-D3(BJ) relaxations and vibrations, in the DFT code, 2 runs (28 to 33 atoms): 239 to 706 s each on 16 vCPUs (AMD EPYC).", "single points in four functionals, with PBE0's charges and bond orders, in the DFT code, 2 runs (28 to 33 atoms): 211 to 228 s each on 16 vCPUs (AMD EPYC).", "PBE0-D3(BJ) relaxations and vibrations, in the DFT code (5 atoms): 57 s on 4 vCPUs (AMD EPYC).", "single points in four functionals, with PBE0's charges and bond orders, in the DFT code (5 atoms): 24 s on 4 vCPUs (AMD EPYC).", "CCSD(T) in a triple-zeta basis, and MP2 in a quadruple-zeta one, in the DFT code, 2 runs (28 to 33 atoms): 63 to 116 s each on one H200.", "CCSD(T) in a triple-zeta basis, and MP2 in a quadruple-zeta one, in the DFT code (5 atoms): 19 s on 4 vCPUs (AMD EPYC).", "PBE0-D3(BJ) single points of the two unrelaxed fragments, in the DFT code (28 atoms): 31 s on 8 vCPUs (AMD EPYC)."]}